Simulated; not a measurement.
{"formula": "AlF3", "space_group": "Cmcm", "property": "orbital make-up of the electronic states", "method": {"name": "r²SCAN, with Löwdin's projections of the states", "program": "our DFT code", "known_error": "In our tests on 61 crystals, our DFT code and VASP agreed within 0.05 eV on a centre and 1 point on a share nine times in ten, but another choice of orbitals often changes a share by 10 to 60% of itself, and typically moves a centre by 0.1 eV, or by 0.3 for an early metal's d and 0.7 for a metal's p."}, "notes": ["Our DFT code projects the states on free atoms' orbitals, made orthogonal by Löwdin's method, and our own script averages over energy, so counts and shares are approximate.", "A shell's centre is the mean energy of the middle 80% of its filled states, over all its element's atoms, and its marks are the means around their 10% and 90% points. Its count includes its share of the bonds, so a formally empty shell has one too.", "What a shell has below the lowest energy that is counted, as in the 2s bands of N, O and F, is left out, so its count can be short.", "Energies are from the valence-band top, and states are counted down to −12 eV. A shell may have gaps between its marks, so its centre is a mean and needn't be a level. Weight in a distant band can pull a mark far out, and the centre too.", "The shares of the highest filled and the lowest empty state are means over any states that are degenerate with them. Those within 0.3 eV can differ, since a flatter band nearby can outweigh that state.", "The remaining notes are on the crystal's structure and ground state.", "A real form can lie above another if it is made at high pressure or temperature. DFT can also misrank two forms, as r²SCAN puts rutile above anatase, and hcp Co above bcc.", "The gap of a halide in r²SCAN is typically 25 to 35% too narrow, by our tests."], "caution": "Some of these results are doubtful; see the notes after them.", "values": {"filled_shells": {"Al 3p": {"electrons_per_atom": 0.5, "centre_eV": -3.56, "lower_mark_eV": -4.8, "upper_mark_eV": -1.9}, "F 2p": {"electrons_per_atom": 5.7, "centre_eV": -1.98, "lower_mark_eV": -4.5, "upper_mark_eV": -0.5}}, "shares_within_0.3_eV_of_the_valence_band_top_percent": {"F 2p": 100}, "shares_within_0.3_eV_of_the_conduction_band_bottom_percent": {"Al 3p": 9, "F 2p": 2, "the rest": 89}, "shares_of_the_highest_filled_state_percent": {"F 2p": 100}, "shares_of_the_lowest_empty_state_percent": {"F 2p": 1, "the rest": 99}}, "structure": {"cell": {"a": 6.927, "b": 11.936, "c": 7.083}, "sites": [["Al", "4a", 0, 0, 0], ["Al", "8d", 0.25, 0.25, 0], ["F", "4c", 0, 0.0274, 0.25], ["F", "8f", 0, 0.2861, 0.0355], ["F", "8g", 0.2223, 0.7269, 0.25], ["F", "16h", 0.1841, 0.1051, 0.5313]], "relaxed_in": "r²SCAN", "starting_structure": "a measured one from the Crystallography Open Database"}, "ground_state": {"method": "r²SCAN", "program": "our DFT code", "energy_above_hull_meV_per_atom": 8, "magnetic_order": "none"}, "notes_on_the_results": {"notes": ["The rest of the states lies in shells that aren't named, such as most elements' outer s, or in no orbital, as between the atoms. At the conduction-band bottom it is so large that the named shells are a poor description.", "The remaining notes are on the crystal's structure and ground state.", "The crystal lies 8 meV per atom above another structure of this formula, a measured one (COD 1000467) in space group R-3c."]}, "run_times": {"this_property": ["Our DFT code, r²SCAN single point with density of states (24 atoms, 100 k-points, 800-point k-mesh for the density of states): 23 s on 16 vCPUs (AMD EPYC)."]}}